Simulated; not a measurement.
{"formula": "WMoSe3S", "space_group": "P3m1", "property": "band gap", "method": {"name": "HSE06, without phonons or spin–orbit coupling, but for the values that name the coupling", "program": "dft", "known_error": "In our tests on 27 semiconductors to which it gave under 1 eV, HSE06 missed the measured gap by 0.2 eV on average."}, "notes": ["The change that spin–orbit coupling makes to the gap is from HSE06 made self-consistent with it.", "In our tests on 16 gaps under 4 eV, HSE06 with the coupling was 0.2 eV narrower than measured on average, and it can be 1 eV narrower in an ionic crystal."], "structure": {"cell": {"a": 3.267, "c": 25.938}, "sites": [["W", "1a", 0, 0, 0], ["W", "1b", "1/3", "2/3", 0.2461], ["Mo", "1a", 0, 0, 0.5004], ["Mo", "1b", "1/3", "2/3", 0.7541], ["Se", "1a", 0, 0, 0.1815], ["Se", "1a", 0, 0, 0.3108], ["Se", "1a", 0, 0, 0.6897], ["Se", "1a", 0, 0, 0.8185], ["Se", "1b", "1/3", "2/3", 0.4359], ["Se", "1b", "1/3", "2/3", 0.5648], ["S", "1b", "1/3", "2/3", 0.059], ["S", "1b", "1/3", "2/3", 0.941]], "relaxed_in": "r²SCAN+rVV10", "starting_structure": "a calculated one from the Alexandria database"}, "values": {"band_gap_eV": 0.98, "gap_type": "indirect", "valence_top_at": "Γ", "conduction_bottom_at": "K", "least_direct_gap_eV": 1.1, "least_direct_gap_at": "K", "band_gap_with_spin_orbit_eV": 0.79, "gap_type_with_spin_orbit": "direct, or nearly so", "least_direct_gap_with_spin_orbit_eV": 0.79}, "ground_state": {"method": "r²SCAN+rVV10", "program": "dft", "energy_above_hull_meV_per_atom": 11, "band_gap_eV": 0.66, "band_gap_with_spin_orbit_eV": 0.59, "magnetic_order": "none"}, "run_times": {"this_property": ["HSE06 single point with band energies, 2 runs (12 atoms): 18 s (25 k-points, bands at 1 k-point) and 1.8 min (144 k-points, bands at 3 k-points) on 16 vCPUs (AMD EPYC).", "HSE06 single point (12 atoms, 144 k-points): 62 s on 16 vCPUs (AMD EPYC).", "HSE06+SOC single point with band energies (12 atoms, 25 k-points, bands at 1 k-point): 79 s on 32 vCPUs (AMD EPYC).", "Together these used 92 vCPU-minutes."]}}